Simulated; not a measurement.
{"film": "amorphous Ga–Zn oxide (Ga:Zn = 1:2)", "defect": "one added H", "series": "Added H atoms in amorphous Ga–Zn oxide (Ga:Zn = 1:2), from site to site", "method": "Plane-wave PAW DFT in our DFT code, at the one k-point (¼, ¼, ¼) and at the film's own fixed lattice. r²SCAN found the structures, with the middle of a smooth cutoff at 330 eV in the searches and then at 540 eV. HSE06, DD-PBE0 and HISS are single points at those structures, at 510 eV. DD-PBE0 has 1/ε∞ = 0.302 of exact exchange, by the film's calculated ε∞, and HISS is a double range-separated hybrid. An even number of electrons was relaxed without spin, and then tested for a lower magnetic state in r²SCAN, but in the hybrids only at saddles with a narrow gap. \"HSE06, relaxed\" is no single point, but has each structure converged again in HSE06. At each charge DFT relaxed starting structures about the site, and for a full shell that stayed there a learned potential proposed more. The lowest form at the site was taken, which needn't be the lowest in the cell. Where hops were searched, it then settled, step by step, into any lower minimum that it reaches with its electrons kept, either over less than 0.2 eV or, if that minimum is no hop away, by a way no higher than its lowest hop. Values are for the settled form unless they say otherwise. H was searched throughout one sphere, of radius 3.5 Å about an O, so its forms lie at different places. At +1 it's a hydroxyl. At −1 it was searched as H⁻ on metal, and separately as a hydroxyl beside two electrons that metals trap within 4.2 Å of the H, and a level takes the lower of those in each method unless it says otherwise. That second search mostly began by drawing two metals together as the O between them made way. It had no learned potential, hops or settling, so how fast its form arises is unknown, and charge 0 wasn't started from it. A hop moves an O or H by over 1.5 Å to another site, or changes what an H is bonded to. It keeps any trapped electrons at every minimum and saddle on its way, and in r²SCAN has a barrier back of at least 0.15 eV. Its barrier is r²SCAN's highest saddle over the start, with no zero-point energy or correction for images. Where it has several, those within 0.1 eV of that one were tested too, and some lower ones, as where its prefactor is large. Its rate adds the waiting time over any of them that lengthens the wait by a quarter or more in some method. An untested one may still be the slowest. A rate is along that one way, and counts no time in any minimum but the start. A hop's end may fall further. A single hop may be undone, so these aren't the activation energies of diffusion. Climbing-image nudged elastic bands (NEBs) ran towards the likeliest neighbouring minima. A saddle was sought at each hump, and any that converged was relaxed down both sides, until saddles, or NEBs with no hump, joined the two ends, or a few rounds had run. The lowest hops found are given, with each sort of end in turn. Rates are from harmonic transition-state theory with quantum modes and no thermal expansion, times Skodje and Truhlar's tunnelling factor for a parabolic barrier. A prefactor is one saddle's rate divided by exp(−barrier/kT), so it includes the zero-point energy, which the barrier leaves out. Every method's rate has r²SCAN's prefactor, in which any other mode within 15 cm⁻¹ of zero counts as 15. The modes are the whole cell's, at the lower cutoff. Structures and charges are r²SCAN's. In, Ga and Zn count as bonded to O within 2.65, 2.35 and 2.5 Å, and to H within 2.45, 2.2 and 2.25. A bond to O is broken or made if it passes that by 0.15 Å on both sides. Coordinates are in Å from the O, the vacant site, the H or the middle of two H.", "film's_making": "The film is modelled by 7 cubic, periodic and stoichiometric cells of 156 atoms, with no surface and no hydrogen of their own. A learned potential cooled each from a melt, at 30 K/ps from 1,900 to 700 K, at no pressure. Most compositions were cooled more slowly, but those like this one then tend to crystallise. 1 more of this film's cells was dropped for beginning to crystallise. r²SCAN relaxed the cells to zero pressure, though a cube keeps a shear stress of about 1 GPa, and aged them: it put a vacancy (neutral, and +2) or a proton at each O, or a hydride beside each metal atom, relaxed, undid that and relaxed again, and kept any form that was over 0.04 eV lower with no O–O or metal–metal bond. A wider search can still find lower ones. A sputtered or ALD film isn't made so, and its structure may differ.", "known_errors": "At 34 sites r²SCAN's search was repeated with twice the effort and another seed. Of their 50 lowest barriers, 37 stayed within 0.05 eV. The rest moved by a median of 24%, and three several-fold, mostly as the defect began in another form. At the full cutoff and with opposite finite differences, 12 hops' r²SCAN prefactors moved by 0.08 of a decade (root mean square; 20%), but the harmonic approximation itself wasn't tested. Converged again in cells eight times as large, in r²SCAN at the lower cutoff, 61 barriers moved by 0.10 eV (root mean square; 12% of their mean), and most where the defect rearranges the film widely. Nine more had saddles whose filled level lay over r²SCAN's conduction edge or within 0.3 eV of it, and at least four of those ionised. Even with their electrons kept at the defect, the nine fell by 25% on average (17% in HSE06 at those structures), and two by over 75%. At the same structures, 31 r²SCAN barriers differed in VASP by 0.05 eV (root mean square; 6%). Against the RPA at the same structures, 36 barriers of defects with H were on average 12% lower in r²SCAN, and 7 to 8% in HSE06 and DD-PBE0, while HISS's scattered by 12%. For 24 of bare vacancies, the root mean square difference was 5% in HSE06 and DD-PBE0, 10% in r²SCAN and 14% in HISS. ", "lab_check": "We found no measurement of single hops in a film, or of H⁻'s, so only H⁺'s long-range diffusion was tested. For H⁺ in crystalline In₂O₃, HSE06's diffusivity at 450 °C was 6 times the measured one, within our bar of 30 times, but its activation energy was 44% (0.21 eV) too high, which misses our bar of 25%. In amorphous InGaZnO₄, HSE06's diffusivity (a geometric mean of eight cells) was off from four measured ones by a factor of 12 (from the logarithms' root mean square), within the bar of 30, being about 12 times too low at 100 °C and 19 times too high at 400. Its activation energy was 54% (0.44 eV) over the slope through those four, which misses the bar of 25%, and the other methods' were 46 to 68% over. The search was widened after the first comparison, in which HSE06 had a factor of 14 and 61%. The four are from one study, by way of a later paper's figure, of films rich in H whose ratio we took to be 1:1:1, and don't lie on one line: deuterium's slope up to 200 °C is 0.89 eV, and H's from 300 °C is 1.29. In crystalline ZnO, where we set no bar as measured slopes disagree, HSE06's diffusivity at 300 °C was about 85 times two measured ones, which traps may lower. Models of films' anneals and transistors' drift that were built on like calculations have missed their tests against measurements.", "cell": {"atoms": "Ga24 Zn48 O84", "side_Å": 12.56, "film's_density_g/cm³": 5.14}, "site": "cell 1, site 117, an O that was chosen at random, apart from its cell's others", "charges": [{"charge": "+1", "start": {"hydrogen_is": "a hydroxyl", "hydrogen": [{"nearest_O_Å": 0.989, "next_O_Å": 1.73, "between_those_O_Å": 2.67, "nearest_O's_metals": "Ga at 1.88 Å (4 O), Zn at 1.99 Å (4 O)", "Bader_charge_e": 0.62}]}, "search": "17 relaxations at neighbouring places, 26 NEBs and 32 saddles", "hops": [{"hop": "the proton moves to another O", "saddles_on_the_way": 1, "H_moves_Å": [2.05], "film's_change": {"furthest_move": "O by 0.88 Å", "move_over_0.5_Å": "1 O", "bonds_broken": "1 Zn–O", "bonds_made": "1 Zn–O"}, "saddle": {"its_unstable_mode_moves_most": "H", "hydrogen": [{"nearest_O_Å": 1.227, "next_O_Å": 1.24, "between_those_O_Å": 2.43, "nearest_O's_metals": "Zn at 1.92 Å (4 O), Zn at 1.99 Å (4 O), Zn at 2.10 Å (5 O)", "Bader_charge_e": 0.61}], "atoms_within_3.5_Å_of_the_moving_H_xyz": "H 0.00 0.00 0.00; O 1.21 -0.10 0.21; O -1.19 -0.32 -0.08; Zn 0.16 -0.72 1.93; Ga -1.08 -0.67 -1.90; Zn 1.83 -1.46 -1.11; O 0.07 -2.11 -1.71; O -0.48 0.93 -2.62; Zn 2.54 1.27 0.40; Zn -2.69 -0.11 1.16; O -1.16 2.73 -0.43; Ga -0.63 -3.04 -0.28; O 0.02 -2.77 1.48; O -1.53 -0.19 2.78; Zn -1.89 2.10 -2.00", "imaginary_wavenumber_cm⁻¹": 1016}, "end": {"hydrogen_is": "a hydroxyl", "hydrogen": [{"nearest_O_Å": 0.973, "next_O_Å": 2.27, "between_those_O_Å": 3.15, "nearest_O's_metals": "Zn at 1.93 Å (4 O), Zn at 2.08 Å (4 O), Zn at 2.29 Å (5 O)", "Bader_charge_e": 0.58}]}, "end_over_the_start_eV": {"r²SCAN": 0.05, "HSE06": 0.02, "DD-PBE0": 0.02, "HISS": 0.06, "HSE06, relaxed": 0.01}, "barrier_eV": {"r²SCAN": 0.55, "HSE06": 0.55, "DD-PBE0": 0.57, "HISS": 0.62, "HSE06, relaxed": 0.56}, "barrier's_range_across_methods": {"eV": 0.07, "percent_of_their_mean": 13}, "zero-point_change_eV": -0.13, "rates": {"100 °C": {"prefactor_THz": 900.0, "log10_of_the_rate_per_second": {"r²SCAN": 7.5, "HSE06": 7.5, "DD-PBE0": 7.2, "HISS": 6.5, "HSE06, relaxed": 7.4}, "range_in_decades": 1.0, "H's_rate_over_D's": 5.3}, "250 °C": {"prefactor_THz": 220.0, "log10_of_the_rate_per_second": {"r²SCAN": 9.0, "HSE06": 9.0, "DD-PBE0": 8.8, "HISS": 8.3, "HSE06, relaxed": 9.0}, "range_in_decades": 0.7, "H's_rate_over_D's": 3.1}, "400 °C": {"prefactor_THz": 120.0, "log10_of_the_rate_per_second": {"r²SCAN": 9.9, "HSE06": 9.9, "DD-PBE0": 9.8, "HISS": 9.4, "HSE06, relaxed": 9.9}, "range_in_decades": 0.6, "H's_rate_over_D's": 2.4}}}, {"hop": "the proton moves to another O", "saddles_on_the_way": 2, "H_moves_Å": [1.8], "film's_change": {"furthest_move": "Zn by 1.24 Å", "move_over_0.5_Å": "1 Zn and 2 O", "bonds_broken": "1 Zn–O", "bonds_made": "3 Zn–O"}, "saddle": {"its_unstable_mode_moves_most": "H", "hydrogen": [{"nearest_O_Å": 1.014, "next_O_Å": 1.64, "between_those_O_Å": 2.53, "nearest_O's_metals": "Ga at 1.96 Å (4 O), Zn at 2.01 Å (5 O), Zn at 2.12 Å (5 O)", "Bader_charge_e": 0.63}], "atoms_within_3.5_Å_of_the_moving_H_xyz": "H 0.00 0.00 0.00; O -0.39 0.81 0.47; O 0.14 -0.78 -1.43; Zn -2.04 -0.08 -0.51; Ga 1.17 1.98 0.29; O -1.80 -1.84 0.27; Ga -0.58 -2.42 -1.03; O 1.52 1.65 -1.50; Ga 1.45 0.00 -2.51; O 1.92 -1.91 1.17; Zn -1.24 1.69 2.07; O 2.68 1.39 1.11; Zn 3.12 -0.49 1.34; O 0.23 3.18 1.41", "imaginary_wavenumber_cm⁻¹": 148}, "end": {"hydrogen_is": "a hydroxyl", "hydrogen": [{"nearest_O_Å": 0.986, "next_O_Å": 1.73, "between_those_O_Å": 2.69, "nearest_O's_metals": "Ga at 1.91 Å (4 O), Ga at 1.96 Å (5 O)", "Bader_charge_e": 0.61}]}, "end_over_the_start_eV": {"r²SCAN": 0.52, "HSE06": 0.52, "DD-PBE0": 0.52, "HISS": 0.54, "HSE06, relaxed": 0.53}, "barrier_eV": {"r²SCAN": 0.99, "HSE06": 1.0, "DD-PBE0": 1.01, "HISS": 1.1, "HSE06, relaxed": 1.01}, "barrier's_range_across_methods": {"eV": 0.11, "percent_of_their_mean": 11}, "zero-point_change_eV": -0.06, "rates": {"100 °C": {"prefactor_THz": 33.0, "log10_of_the_rate_per_second": {"r²SCAN": 0.2, "HSE06": -0.1, "DD-PBE0": -0.2, "HISS": -1.4, "HSE06, relaxed": -0.1}, "range_in_decades": 1.5, "H's_rate_over_D's": 1.4}, "250 °C": {"prefactor_THz": 24.0, "log10_of_the_rate_per_second": {"r²SCAN": 3.9, "HSE06": 3.7, "DD-PBE0": 3.6, "HISS": 2.8, "HSE06, relaxed": 3.6}, "range_in_decades": 1.1, "H's_rate_over_D's": 1.3}, "400 °C": {"prefactor_THz": 21.0, "log10_of_the_rate_per_second": {"r²SCAN": 5.9, "HSE06": 5.8, "DD-PBE0": 5.7, "HISS": 5.1, "HSE06, relaxed": 5.7}, "range_in_decades": 0.9, "H's_rate_over_D's": 1.3}}}, {"hop": "the proton moves to another O", "saddles_on_the_way": 2, "H_moves_Å": [1.77], "film's_change": {"furthest_move": "O by 0.99 Å", "move_over_0.5_Å": "1 O and 1 Zn", "bonds_broken": "1 Zn–O", "bonds_made": "2 Zn–O"}, "saddle": {"its_unstable_mode_moves_most": "H", "hydrogen": [{"nearest_O_Å": 1.153, "next_O_Å": 1.32, "between_those_O_Å": 2.44, "nearest_O's_metals": "Ga at 1.90 Å (4 O), Zn at 1.96 Å (4 O), Zn at 2.07 Å (4 O)", "Bader_charge_e": 0.62}], "atoms_within_3.5_Å_of_the_moving_H_xyz": "H 0.00 0.00 0.00; O 0.68 0.52 -0.77; O -1.02 -0.24 0.80; Zn 0.03 2.04 0.46; Zn -0.15 -0.29 -2.36; Zn -0.84 -2.26 0.46; O -0.49 -2.09 -1.44; Ga -2.51 0.70 0.14; Zn -0.38 -0.37 2.74; O -1.75 2.32 -0.32; Ga 2.35 1.35 -1.14; O 0.48 -2.23 1.89; O 0.31 2.02 2.32; O 1.69 2.96 -0.32", "imaginary_wavenumber_cm⁻¹": 783}, "end": {"hydrogen_is": "a hydroxyl", "hydrogen": [{"nearest_O_Å": 0.992, "next_O_Å": 1.77, "between_those_O_Å": 2.72, "nearest_O's_metals": "Ga at 1.91 Å (4 O), Zn at 2.14 Å (4 O), Zn at 2.15 Å (4 O)", "Bader_charge_e": 0.61}]}, "end_over_the_start_eV": {"r²SCAN": 0.79, "HSE06": 0.82, "DD-PBE0": 0.84, "HISS": 0.88, "HSE06, relaxed": 0.82}, "barrier_eV": {"r²SCAN": 1.11, "HSE06": 1.14, "DD-PBE0": 1.18, "HISS": 1.26, "HSE06, relaxed": 1.15}, "barrier's_range_across_methods": {"eV": 0.15, "percent_of_their_mean": 12}, "zero-point_change_eV": -0.14, "rates": {"100 °C": {"prefactor_THz": 570.0, "log10_of_the_rate_per_second": {"r²SCAN": -0.3, "HSE06": -0.7, "DD-PBE0": -1.1, "HISS": -2.2, "HSE06, relaxed": -0.7}, "range_in_decades": 2.0, "H's_rate_over_D's": 4.1}, "250 °C": {"prefactor_THz": 170.0, "log10_of_the_rate_per_second": {"r²SCAN": 3.5, "HSE06": 3.2, "DD-PBE0": 2.9, "HISS": 2.1, "HSE06, relaxed": 3.2}, "range_in_decades": 1.4, "H's_rate_over_D's": 2.7}, "400 °C": {"prefactor_THz": 93.0, "log10_of_the_rate_per_second": {"r²SCAN": 5.6, "HSE06": 5.4, "DD-PBE0": 5.2, "HISS": 4.6, "HSE06, relaxed": 5.4}, "range_in_decades": 1.1, "H's_rate_over_D's": 2.2}}}]}, {"charge": "−1", "start": {"hydrogen_is": "H on metal", "hydrogen": [{"nearest_O_Å": 2.648, "its_metals": "Zn at 1.64 Å (3 O), Zn at 1.70 Å (4 O)", "Bader_charge_e": -0.42}]}, "search": "22 relaxations at neighbouring places, 18 NEBs and 16 saddles", "hops": [{"hop": "from H on metal to a hydroxyl", "saddles_on_the_way": 1, "H_moves_Å": [1.75], "film's_change": {"furthest_move": "O by 0.62 Å", "move_over_0.5_Å": "1 O", "bonds_made": "1 Ga–O"}, "saddle": {"its_unstable_mode_moves_most": "H", "hydrogen": [{"nearest_O_Å": 1.39, "next_O_Å": 2.86, "between_those_O_Å": 2.78, "nearest_O's_metals": "Ga at 1.91 Å (5 O), Zn at 1.94 Å (4 O), Zn at 2.05 Å (4 O)", "its_metals": "Zn at 1.81 Å (3 O)", "Bader_charge_e": 0.08}], "atoms_within_3.5_Å_of_the_moving_H_xyz": "H 0.00 0.00 0.00; O 0.92 0.75 -0.72; Zn -1.44 -0.07 1.09; Zn 0.98 -0.11 -2.46; Zn -0.35 -2.51 1.00; Zn -2.06 -1.06 -1.54; Ga 2.74 0.62 -0.16; O 2.57 -1.19 0.40; O -1.33 1.79 1.79; Zn 0.85 2.80 -0.60; O -0.68 -1.03 -2.92; Ga 2.12 -1.09 2.21; O -3.21 -0.60 0.06; Ga 0.23 1.86 2.75; O -1.89 -2.83 -0.36; O 1.38 0.46 3.09; O 0.72 -2.18 2.61", "imaginary_wavenumber_cm⁻¹": 1244}, "end": {"hydrogen_is": "a hydroxyl", "hydrogen": [{"nearest_O_Å": 0.985, "next_O_Å": 2.61, "between_those_O_Å": 2.74, "nearest_O's_metals": "Zn at 1.97 Å (4 O), Ga at 1.98 Å (5 O), Zn at 2.19 Å (4 O)", "Bader_charge_e": 0.55}], "trapped_electrons": {"of_the_highest_filled_level": "Zn with 3 O has 20% (and gains 0.63 e), Zn with 4 O has 17% (and gains 0.41 e)", "closest_of_those_metals": "Zn–Zn at 2.48 Å, against 3.82 in the perfect film"}}, "end_over_the_start_eV": {"r²SCAN": 0.52, "HSE06": 0.59, "DD-PBE0": 0.69, "HISS": 0.94, "HSE06, relaxed": 0.58}, "barrier_eV": {"r²SCAN": 1.1, "HSE06": 1.23, "DD-PBE0": 1.34, "HISS": 1.58, "HSE06, relaxed": 1.22}, "barrier's_range_across_methods": {"eV": 0.48, "percent_of_their_mean": 37}, "zero-point_change_eV": -0.13, "rates": {"100 °C": {"prefactor_THz": 3400.0, "log10_of_the_rate_per_second": {"r²SCAN": 0.7, "HSE06": -1.1, "DD-PBE0": -2.6, "HISS": -5.8, "HSE06, relaxed": -1.0}, "range_in_decades": 6.5, "H's_rate_over_D's": 4.3}, "250 °C": {"prefactor_THz": 860.0, "log10_of_the_rate_per_second": {"r²SCAN": 4.3, "HSE06": 3.1, "DD-PBE0": 2.0, "HISS": -0.3, "HSE06, relaxed": 3.2}, "range_in_decades": 4.6, "H's_rate_over_D's": 2.4}, "400 °C": {"prefactor_THz": 500.0, "log10_of_the_rate_per_second": {"r²SCAN": 6.5, "HSE06": 5.5, "DD-PBE0": 4.7, "HISS": 2.9, "HSE06, relaxed": 5.5}, "range_in_decades": 3.6, "H's_rate_over_D's": 1.9}}, "notes": ["At the end, in r²SCAN, the highest filled level lies over the conduction edge or within 0.3 eV of it, so in a larger cell the band may take its electrons."]}, {"hop": "H moves among the metals", "saddles_on_the_way": 1, "H_moves_Å": [4.11], "film's_change": {"furthest_move": "Zn by 0.85 Å", "move_over_0.5_Å": "2 Zn and 1 O", "bonds_broken": "1 Zn–O", "bonds_made": "2 Zn–O"}, "saddle": {"its_unstable_mode_moves_most": "H", "hydrogen": [{"nearest_O_Å": 2.364, "its_metals": "Ga at 1.65 Å (4 O), Zn at 2.00 Å (4 O)", "Bader_charge_e": -0.46}], "atoms_within_3.5_Å_of_the_moving_H_xyz": "H 0.00 0.00 0.00; Ga -1.03 0.70 -1.09; Zn 1.86 0.20 -0.71; O -1.98 1.18 0.53; O 0.61 0.38 -2.26; O 1.69 -1.68 0.18; Ga -0.68 1.36 1.85; O 0.68 0.29 2.58; Zn 1.17 -1.54 2.02; Zn 0.05 -2.90 -0.57; O 2.88 1.04 0.66; O -0.81 2.49 -1.76; O 0.34 2.87 1.45; O -2.55 0.14 -2.12; O -0.34 -2.94 1.52; Zn 2.02 1.91 2.08", "imaginary_wavenumber_cm⁻¹": 191}, "end": {"hydrogen_is": "H on metal", "hydrogen": [{"nearest_O_Å": 2.425, "its_metals": "Ga at 1.66 Å (4 O), Zn at 1.70 Å (4 O)", "Bader_charge_e": -0.46}]}, "end_over_the_start_eV": {"r²SCAN": 0.65, "HSE06": 0.62, "DD-PBE0": 0.61, "HISS": 0.56, "HSE06, relaxed": 0.62}, "barrier_eV": {"r²SCAN": 1.12, "HSE06": 1.1, "DD-PBE0": 1.1, "HISS": 1.15, "HSE06, relaxed": 1.1}, "barrier's_range_across_methods": {"eV": 0.05, "percent_of_their_mean": 4}, "zero-point_change_eV": -0.03, "rates": {"100 °C": {"prefactor_THz": 26.0, "log10_of_the_rate_per_second": {"r²SCAN": -1.7, "HSE06": -1.4, "DD-PBE0": -1.4, "HISS": -2.1, "HSE06, relaxed": -1.5}, "range_in_decades": 0.7, "H's_rate_over_D's": 1.3}, "250 °C": {"prefactor_THz": 23.0, "log10_of_the_rate_per_second": {"r²SCAN": 2.6, "HSE06": 2.8, "DD-PBE0": 2.8, "HISS": 2.3, "HSE06, relaxed": 2.7}, "range_in_decades": 0.5, "H's_rate_over_D's": 1.2}, "400 °C": {"prefactor_THz": 22.0, "log10_of_the_rate_per_second": {"r²SCAN": 4.9, "HSE06": 5.1, "DD-PBE0": 5.1, "HISS": 4.7, "HSE06, relaxed": 5.1}, "range_in_decades": 0.4, "H's_rate_over_D's": 1.2}}}]}], "note_on_the_runs": "A run of rough relaxations has up to four, with the time of all and the steps of the longest.", "run_times": ["rough r²SCAN relaxations of a search, in our DFT code, 11 runs (157 atoms): 133 to 937 s each on 4 vCPUs (AMD EPYC, Intel Xeon).", "rough r²SCAN bands, with their saddles and descents, in our DFT code, 44 runs (157 atoms): 117 to 8,621 s each on 4 vCPUs (AMD EPYC, Intel Xeon).", "r²SCAN saddle search and single point, in our DFT code, 5 runs (157 atoms): 159 to 741 s each on 8 vCPUs (AMD EPYC, Intel Xeon).", "single points in HSE06, DD-PBE0, HISS, with the search for lower states, in our DFT code, 10 runs (157 atoms): 38 to 82 s each on one H100.", "HSE06 saddle search and single point, in our DFT code, 5 runs (157 atoms): 24 to 36 s each on one H100.", "r²SCAN relaxation and single point, in our DFT code, 5 runs (157 atoms): 126 to 981 s each on 8 vCPUs (AMD EPYC, Intel Xeon).", "HSE06 relaxation and single point, in our DFT code, 5 runs (157 atoms): 21 to 26 s each on one H100.", "the whole cell's rough r²SCAN force constants, by finite differences, in our DFT code, 7 runs (157 atoms): 158 to 192 s each on one H100."]}